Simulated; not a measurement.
{"material": "amorphous SiO₂/largely crystalline HfO₂ with an oxide layer of 75% Ga and 25% Mo", "family": "dipole layers between amorphous silica and largely crystalline hafnia", "design": {"dopant": "Mo", "codopant": "Ga", "share": 75}, "added_cations_1e14_per_cm2": {"Ga": 5.44, "Mo": 1.81}, "method": "Learned potentials made this structure. NEP89 quenched the two films, and PET-MAD relaxed them, and then, with every mass set to 25 u, melted the middle of the stack at 5000 K, held it at 3200 K for 4.5 ps, cooled it to 1400 K in 9 ps and then to 100 K, and relaxed it. r²SCAN at 500 eV (PAW, Γ point, dipole correction) then relaxed it for up to 12 steps, towards 0.12 eV/Å. Atoms tagged 0 stayed where the potentials put them, and those tagged 2 moved as one body. The undoped stacks' and crystalline oxides' values were calculated beforehand in the DFT code, with the same PAW files. A threshold shift is the vacuum step of a blank, which is the same stack with a layer of HfO₂, less this stack's.", "check_against_measurements": "This method missed its check: for six elements, differences between mean shifts were 0.32 V off, where 0.25 was allowed and predicting no change gives 0.44. That supports a large change's direction, and not its size. The other quantities are unchecked. No measured shift was compared for Ga. No measured shift was compared for Mo.", "limits": "There is no silicon channel, gate metal or fixed charge, and the layer was put at the interface by hand. The potentials have no explicit long-range electrostatics. PET-MAD's energies favour large dipoles more than r²SCAN's do, so it probably exaggerates differences between layers. The slab's free faces can set its gap. The melt's height is fixed by an assumed volume for each oxide, which the added thickness mostly repeats.", "note": "This is one small glass. Its step scatters from glass to glass by 0.6 to 1.2 V, depending on the layer, so only the mean of many is a prediction. A state's shares are as the DFT code divides it among the atoms, and another division would give other shares.", "zero_of_the_shifts": "The blank only adds HfO₂ to HfO₂, which should shift nothing, yet its vacuum step lies 0.26 ± 0.05 V from that of the stack with no layer, for an unknown cause. So the zero of these shifts is unsure by about that much, and those from the blank were mostly more negative than the measured ones.", "threshold_shift_of_all_cells_V": {"mean": 0.204, "standard_error": 0.068, "cells": 126, "mean_from_the_stack_with_no_layer": 0.467}, "r2SCAN": {"vacuum_step_hafnia_less_silica_eV": -2.142, "slab_gap_eV": 2.507, "highest_filled_state_shares": {"Si": 0.03, "O": 0.96, "Hf": 0.0, "Ga": 0.01, "Mo": 0.0}, "lowest_empty_state_shares": {"Si": 0.0, "O": 0.36, "Hf": 0.02, "Ga": 0.04, "Mo": 0.58}, "threshold_shift_V": 0.448, "largest_force_left_eV_per_angstrom": 0.091, "dopants": {"Ga": {"effective_coordination_number": 4.37, "oxygen_bond_angstrom": 1.894, "share_of_its_oxygens_on_Si": 0.4, "share_of_its_oxygens_on_Hf": 0.5}, "Mo": {"effective_coordination_number": 4.17, "oxygen_bond_angstrom": 1.805, "share_of_its_oxygens_on_Si": 0.2, "share_of_its_oxygens_on_Hf": 0.4}}, "Si_O_Si_bridges": 40, "oxygens_on_one_Si": 16, "O_O_bonds": 0}, "structure_from_the_learned_potentials": {"cell_angstrom": [10.5, 10.5, 29.0], "elements": "Si O O O O O Si O O O O O Si Si O Si O O O Si O O O Si O Si Si Si O O Si Si O Si Si Si O O O Si Si O Si O O Si O O O O O Si O Si O O O O Si O Si O Si O O O O O O O O O O O O O O O Hf Hf O O O O O Hf Hf Hf Hf O O O O O O O Hf O Hf Hf O Hf O Hf Hf O O O O O Hf O O O O O O Hf O O O Hf O O Hf Hf O Hf O O Hf O Hf Hf O Hf O O O O O O Hf Hf O Ga O Mo O O O O O O O Ga O Ga O O Ga O Ga O Mo Ga O", "tags": "11011111001111111000010010000111011000100000100000101010101000101110011111122212122121211121221121222221222111211212211212111112221221221112221111111111111111111111111", "positions_angstrom": [[1.082, 3.426, 10.544], [10.407, 7.462, 15.858], [5.498, 1.942, 7.689], [7.367, 4.586, 11.573], [7.617, 3.928, 14.034], [2.798, 6.518, 10.386], [1.946, 6.06, 9.134], [0.523, 8.396, 18.951], [8.62, 5.064, 6.589], [3.021, 6.167, 7.895], [4.882, 3.268, 11.374], [5.38, 5.774, 10.416], [6.131, 8.503, 10.965], [5.639, 0.368, 12.911], [7.246, 7.349, 11.261], [7.448, 5.473, 14.591], [1.569, 5.346, 14.323], [2.45, 4.68, 5.686], [6.457, 4.384, 7.918], [3.416, 8.642, 6.15], [3.221, 0.674, 7.329], [7.96, 5.827, 9.268], [1.993, 8.897, 6.946], [6.089, 3.212, 6.867], [2.142, 5.633, 17.118], [8.752, 9.887, 7.211], [2.376, 6.126, 6.38], [6.188, 8.374, 7.701], [5.011, 3.895, 5.863], [4.009, 1.356, 9.736], [4.157, 6.474, 11.192], [3.861, 2.061, 11.196], [9.232, 0.253, 5.912], [1.65, 5.562, 12.746], [10.037, 2.47, 16.453], [0.744, 7.982, 7.473], [3.233, 3.182, 7.682], [9.786, 8.64, 7.384], [0.895, 7.296, 8.946], [7.53, 5.58, 7.705], [8.826, 3.444, 6.49], [0.48, 1.343, 7.529], [0.002, 1.269, 5.97], [3.533, 9.895, 5.12], [4.501, 5.222, 16.237], [3.462, 3.5, 6.082], [7.404, 2.807, 6.019], [4.726, 8.61, 7.083], [8.807, 0.345, 8.53], [3.287, 2.171, 5.176], [8.748, 6.401, 14.29], [3.953, 1.818, 8.231], [1.687, 9.747, 12.976], [2.821, 0.724, 5.723], [1.343, 4.56, 9.362], [9.991, 2.781, 5.563], [6.694, 1.682, 13.132], [9.069, 2.975, 8.032], [7.042, 5.826, 10.633], [6.768, 6.92, 7.283], [9.789, 1.638, 8.59], [0.836, 6.633, 6.542], [9.125, 7.867, 14.963], [7.237, 9.408, 7.037], [4.676, 7.96, 11.537], [0.009, 2.292, 9.974], [2.326, 2.562, 11.121], [3.229, 7.18, 5.469], [1.272, 0.677, 5.209], [0.886, 4.431, 11.859], [9.524, 8.875, 13.748], [6.102, 8.668, 9.324], [3.738, 5.075, 20.198], [9.886, 5.36, 17.951], [9.299, 1.802, 20.218], [10.08, 5.277, 23.831], [2.023, 5.283, 23.87], [7.591, 3.535, 22.062], [2.515, 1.8, 17.995], [0.875, 0.027, 23.451], [6.122, 0.033, 17.345], [10.118, 3.527, 21.874], [2.024, 8.776, 23.87], [7.945, 8.511, 15.848], [4.825, 5.289, 23.812], [9.968, 10.417, 19.728], [3.456, 8.782, 22.336], [10.192, 3.702, 19.68], [0.473, 5.576, 16.035], [3.581, 8.928, 20.258], [4.826, 1.788, 23.814], [3.294, 7.03, 18.688], [10.117, 7.029, 21.874], [4.866, 7.034, 21.854], [1.531, 3.366, 18.927], [6.83, 3.5, 18.402], [8.708, 5.285, 22.358], [8.157, 7.223, 18.462], [8.708, 1.785, 22.358], [0.876, 7.03, 23.453], [7.593, 7.037, 22.063], [6.116, 0.037, 23.446], [4.825, 8.786, 23.81], [2.36, 9.008, 18.613], [0.877, 3.528, 23.453], [2.337, 0.029, 22.052], [4.865, 3.532, 21.857], [3.676, 0.045, 18.151], [9.281, 2.799, 17.912], [6.096, 5.567, 19.358], [6.118, 3.536, 23.445], [6.17, 6.104, 13.849], [6.329, 1.526, 19.622], [7.265, 5.286, 23.875], [3.77, 1.82, 20.157], [2.34, 3.532, 22.055], [10.08, 8.785, 23.83], [7.262, 8.822, 17.665], [3.606, 1.726, 16.104], [2.027, 1.778, 23.87], [6.075, 8.816, 19.5], [6.118, 7.036, 23.442], [0.849, 5.549, 20.04], [7.35, 5.353, 16.21], [4.985, 7.114, 19.777], [7.792, 5.248, 18.1], [8.541, 10.38, 18.253], [3.457, 1.781, 22.338], [7.268, 1.788, 23.88], [7.589, 0.038, 22.064], [5.164, 3.506, 19.666], [7.265, 8.788, 23.876], [3.456, 5.284, 22.338], [4.964, 0.084, 19.734], [2.337, 7.032, 22.051], [8.707, 8.787, 22.356], [1.316, 0.335, 19.044], [5.425, 10.27, 14.398], [4.821, 3.7, 14.16], [4.864, 0.035, 21.857], [10.085, 1.778, 23.826], [10.116, 0.025, 21.871], [9.868, 6.951, 19.694], [7.442, 1.644, 17.892], [3.417, 5.704, 12.536], [4.621, 3.345, 16.061], [10.347, 9.389, 11.011], [0.41, 8.772, 12.477], [8.792, 1.552, 15.822], [0.933, 1.755, 16.73], [8.752, 5.14, 20.196], [8.983, 8.761, 20.356], [10.133, 3.822, 15.616], [4.086, 3.286, 18.001], [3.74, 7.17, 14.83], [4.477, 5.517, 14.171], [5.359, 7.636, 17.222], [5.018, 0.577, 15.95], [0.987, 6.995, 12.347], [6.243, 2.223, 16.115], [6.2, 3.569, 12.589], [2.668, 8.423, 16.702], [7.509, 2.25, 14.722], [4.242, 0.921, 12.297], [3.794, 6.977, 16.588], [2.308, 5.187, 18.975], [6.358, 9.861, 11.84]]}, "structure_after_r2SCAN": {"cell_angstrom": [10.5, 10.5, 29.0], "elements": "Si O O O O O Si O O O O O Si Si O Si O O O Si O O O Si O Si Si Si O O Si Si O Si Si Si O O O Si Si O Si O O Si O O O O O Si O Si O O O O Si O Si O Si O O O O O O O O O O O O O O O Hf Hf O O O O O Hf Hf Hf Hf O O O O O O O Hf O Hf Hf O Hf O Hf Hf O O O O O Hf O O O O O O Hf O O O Hf O O Hf Hf O Hf O O Hf O Hf Hf O Hf O O O O O O Hf Hf O Ga O Mo O O O O O O O Ga O Ga O O Ga O Ga O Mo Ga O", "tags": "11011111001111111000010010000111011000100000100000101010101000101110011111122212122121211121221121222221222111211212211212111112221221221112221111111111111111111111111", "positions_angstrom": [[1.089, 3.412, 10.515], [10.413, 7.334, 15.844], [5.498, 1.942, 7.689], [7.429, 4.479, 11.506], [7.698, 3.685, 13.937], [2.811, 6.408, 10.382], [1.935, 6.035, 9.115], [0.517, 8.131, 18.871], [8.62, 5.064, 6.589], [3.021, 6.167, 7.895], [4.938, 3.162, 11.311], [5.411, 5.676, 10.394], [6.13, 8.399, 10.939], [5.614, 0.243, 12.844], [7.247, 7.258, 11.264], [7.517, 5.204, 14.535], [1.61, 5.241, 14.28], [2.45, 4.68, 5.686], [6.457, 4.384, 7.918], [3.416, 8.642, 6.15], [3.221, 0.674, 7.329], [7.99, 5.806, 9.255], [1.993, 8.897, 6.946], [6.089, 3.212, 6.867], [2.1, 5.377, 16.981], [8.752, 9.887, 7.211], [2.376, 6.126, 6.38], [6.188, 8.374, 7.701], [5.011, 3.895, 5.863], [3.985, 1.294, 9.718], [4.18, 6.364, 11.162], [3.865, 1.997, 11.172], [9.232, 0.253, 5.912], [1.712, 5.506, 12.714], [10.048, 2.226, 16.309], [0.744, 7.982, 7.473], [3.233, 3.182, 7.682], [9.786, 8.64, 7.384], [0.908, 7.292, 8.951], [7.53, 5.58, 7.705], [8.826, 3.444, 6.49], [0.48, 1.343, 7.529], [0.002, 1.269, 5.97], [3.533, 9.895, 5.12], [4.442, 4.954, 16.129], [3.462, 3.5, 6.082], [7.404, 2.807, 6.019], [4.726, 8.61, 7.083], [8.807, 0.345, 8.53], [3.287, 2.171, 5.176], [8.874, 6.096, 14.348], [3.953, 1.818, 8.231], [1.614, 9.752, 13.207], [2.821, 0.724, 5.723], [1.321, 4.535, 9.318], [9.991, 2.781, 5.563], [6.702, 1.512, 13.043], [9.069, 2.975, 8.032], [7.075, 5.746, 10.612], [6.768, 6.92, 7.283], [9.789, 1.638, 8.59], [0.836, 6.633, 6.542], [9.12, 7.644, 14.932], [7.237, 9.408, 7.037], [4.681, 7.853, 11.515], [0.006, 2.277, 9.978], [2.352, 2.574, 11.098], [3.229, 7.18, 5.469], [1.272, 0.677, 5.209], [0.891, 4.429, 11.817], [9.454, 8.631, 13.682], [6.098, 8.602, 9.32], [3.718, 4.766, 20.054], [9.874, 5.146, 17.809], [9.272, 1.484, 20.05], [10.071, 4.96, 23.679], [2.014, 4.966, 23.719], [7.582, 3.218, 21.911], [2.51, 1.524, 17.838], [0.866, -0.289, 23.299], [6.112, -0.245, 17.277], [10.108, 3.21, 21.722], [2.015, 8.46, 23.719], [7.861, 8.197, 15.764], [4.816, 4.972, 23.66], [9.973, 10.097, 19.585], [3.446, 8.465, 22.184], [10.21, 3.39, 19.557], [0.405, 5.391, 15.92], [3.565, 8.65, 20.097], [4.817, 1.472, 23.662], [3.212, 6.737, 18.598], [10.108, 6.712, 21.723], [4.857, 6.717, 21.702], [1.536, 3.09, 18.772], [6.856, 3.198, 18.338], [8.699, 4.968, 22.207], [8.115, 6.925, 18.368], [8.699, 1.468, 22.206], [0.866, 6.713, 23.301], [7.584, 6.72, 21.911], [6.107, -0.28, 23.294], [4.816, 8.469, 23.658], [2.337, 8.735, 18.46], [0.868, 3.212, 23.301], [2.328, -0.288, 21.901], [4.856, 3.215, 21.706], [3.671, -0.251, 17.953], [9.299, 2.555, 17.777], [6.076, 5.259, 19.254], [6.109, 3.219, 23.294], [6.281, 5.899, 13.78], [6.322, 1.226, 19.518], [7.256, 4.97, 23.723], [3.744, 1.503, 20.004], [2.331, 3.215, 21.904], [10.071, 8.468, 23.678], [7.239, 8.538, 17.603], [3.606, 1.488, 15.96], [2.018, 1.461, 23.718], [6.079, 8.539, 19.438], [6.109, 6.72, 23.291], [0.831, 5.24, 19.915], [7.31, 5.028, 16.132], [4.964, 6.833, 19.591], [7.78, 4.95, 18.02], [8.547, 10.079, 18.117], [3.448, 1.465, 22.187], [7.259, 1.471, 23.729], [7.58, -0.279, 21.912], [5.162, 3.207, 19.54], [7.256, 8.471, 23.724], [3.447, 4.967, 22.186], [4.952, -0.208, 19.574], [2.328, 6.715, 21.899], [8.698, 8.471, 22.205], [1.312, 0.061, 18.886], [5.434, 10.092, 14.309], [4.903, 3.507, 14.066], [4.855, -0.282, 21.705], [10.076, 1.462, 23.675], [10.107, -0.292, 21.72], [9.863, 6.659, 19.553], [7.472, 1.368, 17.806], [3.47, 5.574, 12.507], [4.643, 3.084, 15.928], [10.5, 9.391, 11.061], [0.455, 8.727, 12.543], [8.811, 1.296, 15.698], [0.932, 1.488, 16.587], [8.761, 4.818, 20.048], [8.955, 8.459, 20.206], [10.161, 3.587, 15.493], [4.11, 2.998, 17.87], [3.914, 7.022, 14.754], [4.582, 5.328, 14.092], [5.286, 7.323, 17.281], [4.997, 0.308, 15.893], [1.137, 6.991, 12.38], [6.264, 1.963, 16.042], [6.294, 3.399, 12.482], [2.594, 8.115, 16.565], [7.517, 2.016, 14.637], [4.218, 0.84, 12.268], [3.741, 6.688, 16.477], [2.289, 4.919, 18.839], [6.344, 9.772, 11.765]]}, "run_times": ["melt and quench of 2 cells with the learned potential PET-MAD, 64 runs (167 atoms): 2,276 to 6,122 s each on 4 vCPUs (AMD EPYC, Intel Xeon).", "r²SCAN relaxation, 128 runs (167 atoms): 87 to 890 s each on 16 vCPUs (AMD EPYC, Intel Xeon).", "HSE06 single point, 4 runs (167 atoms): 673 to 1,024 s each on 16 vCPUs (AMD EPYC, Intel Xeon)."]}